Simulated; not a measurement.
{"material": "monolayer Sb₂Te₃ on Pt(111)", "family": "contacts to monolayer semiconductors", "design": {"channel": "Sb2Te3", "contact": "Pt", "face": null}, "system": "monolayer Sb₂Te₃ on Pt(111)", "channel": "Sb₂Te₃", "contact": "Pt", "contact_structure": "fcc", "contact_face": "(111)", "method": "One unstrained sheet on a slab of the contact, relaxed in r²SCAN+rVV10 by our DFT code, with 0.1 eV of Gaussian smearing, from a structure that the learned potential PET-MAD had chosen and relaxed. The free sheet's HSE06 band edges, with spin–orbit shifts from r²SCAN in VASP, are placed by the electrostatic potential at the sheet's innermost atoms. The values are the cells' weighted mean.", "check_against_measurements": {"summary": "Against published spectra of 18 monolayers on clean conductors (such as those of Bruix et al.), hole barriers were 0.20 eV off (root mean square, and 0.64 at worst), and the change from one channel to another 0.13 eV off, while three monolayer transistors' electron barriers (Xing et al. and Liu et al.) were 0.16 to 0.63 eV under the calculated ones. The change from one contact to another is much less sure: in those spectra it was 0.23 eV off, no better than predicting no change (0.20), and in devices, mostly of thicker flakes that were calculated as one sheet, it was 0.34 eV off against 0.42, a gain that rests on one laboratory's series, with only 5 of 14 large calculated changes measured at half their size or more. One more measured contact gave no result, as its relaxation didn't settle. A later comparison, with one spectrum each of MoSSe, WSSe, PtTe₂, phosphorene, arsenene and PbI₂ (such as that of Sakano et al.), was worse: their hole barriers were 0.38 eV off (0.73 for phosphorene), and a change of channel 0.41 eV, against 0.73 for predicting none. Beyond those, only the dichalcogenides of Mo and W, PtSe₂, InSe and GaSe were compared. The other properties, the metallic compounds and most of the other contacts weren't.", "properties": {"electron barrier": {"bar": "missed, with an error of 0.23 eV in a change of contact in spectra, against 0.20 for predicting no change, though it met the bar in devices and, over all the spectra, for a change of channel", "least_change_taken_as_resolved": "0.45 eV"}, "hole barrier": {"bar": "missed, with an error of 0.23 eV in a change of contact in spectra, against 0.20 for predicting no change, though it met the bar in devices and, over all the spectra, for a change of channel", "least_change_taken_as_resolved": "0.45 eV"}}, "failed": {"a barrier's change between two contacts, against spectra": "an error in a change of 0.23 eV, against a bar of 0.40 and 0.20 for predicting no change, though it beat that against devices"}}, "limits": "This is an ideal, clean and static contact to an undoped sheet, unlike a metal that is evaporated straight onto one. The free sheet's edges are moved rigidly, which leaves out the contact's screening of the gap and the mixing of their states. Barriers read from transistors can be far lower. Only pure Fe, Co and Ni have spin, and no charge density wave is looked for, though a contact's free top layer can relax into one. The sheet can shift one thin slab's work function by up to about 0.3 eV.", "caution": "Some of these results are doubtful; see the notes after them.", "definitions": "The electron barrier is the sheet's conduction edge less the Fermi level, and the hole barrier the Fermi level less its valence edge. The spacing is between the two facing planes of atoms. The work of separation parts the two without letting either relax.", "free_sheet": {"structure": "quintuple layer", "lattice_A": [4.263, 4.263], "ionisation_energy_eV": 5.16, "electron_affinity_eV": 4.426}, "values": {"electron_barrier_eV": 0.017, "hole_barrier_eV": 0.717, "work_function_of_slab_underside_eV": 5.824, "vacuum_level_change_on_adding_sheet_eV": -1.188, "rigid_work_of_separation_J_per_m2": 1.689, "spacing_between_outer_planes_A": 2.287}, "cells": [{"contact_thickness": "4 planes", "contact_strains": [0.0057, 0.0057], "area_A2": 47.22, "weight": 0.5, "values": {"electron_barrier_eV": 0.041, "hole_barrier_eV": 0.693, "work_function_of_slab_underside_eV": 5.84, "vacuum_level_change_on_adding_sheet_eV": -1.182, "rigid_work_of_separation_J_per_m2": 1.641, "spacing_between_outer_planes_A": 2.297}, "largest_force_eV_per_A": 0.017, "structure_from_learned_potential": {"cell_A": [[0.0, 7.384, 0.0], [-6.395, -3.692, 0.0], [0.0, 0.0, 30.662]], "symbols": ["Sb", "Sb", "Te", "Te", "Te", "Sb", "Sb", "Te", "Te", "Te", "Sb", "Sb", "Te", "Te", "Te", "Pt", "Pt", "Pt", "Pt", "Pt", "Pt", "Pt", "Pt", "Pt", "Pt", "Pt", "Pt", "Pt", "Pt", "Pt", "Pt", "Pt", "Pt", "Pt", "Pt", "Pt", "Pt", "Pt", "Pt", "Pt", "Pt", "Pt", "Pt"], "positions_A": [[-7.666, 2.314, 17.968], [-7.62, 4.757, 21.938], [-5.5, 3.476, 19.95], [-7.648, 2.307, 23.659], [-7.613, 4.746, 16.021], [-3.292, 2.314, 17.973], [-3.361, 4.755, 21.957], [-1.17, 3.542, 19.944], [-3.341, 2.319, 23.661], [-3.345, 4.744, 16.009], [-5.482, 5.914, 17.963], [-5.489, 8.45, 21.958], [-3.39, 7.256, 19.944], [-5.482, 5.965, 23.662], [-5.478, 8.441, 16.423], [0.019, -0.019, 13.863], [-0.911, 2.663, 13.866], [-2.767, 0.517, 13.865], [-4.585, -1.57, 13.854], [-1.808, 5.281, 13.851], [-3.66, 3.141, 13.851], [-5.483, 1.052, 13.855], [-5.177, 2.637, 11.553], [-6.09, -2.11, 11.553], [-1.523, -0.527, 11.553], [-3.35, 4.747, 11.553], [-0.609, 4.22, 11.553], [-2.436, 2.11, 11.553], [-4.263, 0.0, 11.553], [-3.959, 1.582, 9.291], [-4.872, 4.22, 9.291], [-0.304, 5.802, 9.291], [-2.132, 3.692, 9.291], [-5.786, -0.527, 9.291], [-1.218, 1.055, 9.291], [-3.045, -1.055, 9.291], [-2.741, 0.527, 7.0], [-3.654, 3.165, 7.0], [-5.481, 1.055, 7.0], [-0.914, 2.637, 7.0], [-4.568, -1.582, 7.0], [0.0, 0.0, 7.0], [-1.827, 5.274, 7.0]]}, "structure_after_dft": {"cell_A": [[0.0, 7.384, 0.0], [-6.395, -3.692, 0.0], [0.0, 0.0, 30.662]], "symbols": ["Sb", "Sb", "Te", "Te", "Te", "Sb", "Sb", "Te", "Te", "Te", "Sb", "Sb", "Te", "Te", "Te", "Pt", "Pt", "Pt", "Pt", "Pt", "Pt", "Pt", "Pt", "Pt", "Pt", "Pt", "Pt", "Pt", "Pt", "Pt", "Pt", "Pt", "Pt", "Pt", "Pt", "Pt", "Pt", "Pt", "Pt", "Pt", "Pt", "Pt", "Pt"], "positions_A": [[-7.684, 2.336, 17.929], [-7.615, 4.753, 21.915], [-5.483, 3.492, 19.946], [-7.62, 2.295, 23.646], [-7.614, 4.749, 15.991], [-3.275, 2.324, 17.928], [-3.352, 4.753, 21.913], [-1.193, 3.539, 19.946], [-3.348, 2.296, 23.645], [-3.351, 4.75, 16.017], [-5.49, 5.899, 17.927], [-5.484, 8.446, 21.968], [-3.379, 7.231, 19.944], [-5.483, 5.98, 23.645], [-5.483, 8.444, 16.398], [0.017, -0.014, 13.834], [-0.91, 2.66, 13.834], [-2.762, 0.52, 13.834], [-4.574, -1.569, 13.838], [-1.814, 5.273, 13.838], [-3.663, 3.154, 13.838], [-5.482, 1.056, 13.853], [-5.177, 2.637, 11.542], [-6.09, -2.11, 11.542], [-1.523, -0.527, 11.542], [-3.35, 4.747, 11.542], [-0.609, 4.22, 11.542], [-2.436, 2.11, 11.542], [-4.263, 0.0, 11.542], [-3.959, 1.582, 9.303], [-4.872, 4.22, 9.303], [-0.304, 5.802, 9.303], [-2.132, 3.692, 9.303], [-5.786, -0.527, 9.303], [-1.218, 1.055, 9.303], [-3.045, -1.055, 9.303], [-2.741, 0.527, 7.034], [-3.654, 3.165, 7.034], [-5.481, 1.055, 7.034], [-0.914, 2.637, 7.034], [-4.568, -1.582, 7.034], [0.0, 0.0, 7.034], [-1.827, 5.274, 7.034]]}}, {"contact_thickness": "5 planes", "contact_strains": [0.0057, 0.0057], "area_A2": 47.22, "weight": 0.5, "values": {"electron_barrier_eV": -0.007, "hole_barrier_eV": 0.741, "work_function_of_slab_underside_eV": 5.809, "vacuum_level_change_on_adding_sheet_eV": -1.194, "rigid_work_of_separation_J_per_m2": 1.738, "spacing_between_outer_planes_A": 2.278}, "largest_force_eV_per_A": 0.033, "structure_from_learned_potential": {"cell_A": [[0.0, 7.384, 0.0], [-6.395, -3.692, 0.0], [0.0, 0.0, 32.937]], "symbols": ["Sb", "Sb", "Te", "Te", "Te", "Sb", "Sb", "Te", "Te", "Te", "Sb", "Sb", "Te", "Te", "Te", "Pt", "Pt", "Pt", "Pt", "Pt", "Pt", "Pt", "Pt", "Pt", "Pt", "Pt", "Pt", "Pt", "Pt", "Pt", "Pt", "Pt", "Pt", "Pt", "Pt", "Pt", "Pt", "Pt", "Pt", "Pt", "Pt", "Pt", "Pt", "Pt", "Pt", "Pt", "Pt", "Pt", "Pt", "Pt"], "positions_A": [[-7.309, 3.802, 20.237], [-7.318, 6.339, 24.235], [-5.217, 5.146, 22.221], [-7.308, 3.855, 25.938], [-7.304, 6.331, 18.697], [-3.098, 3.896, 20.243], [-3.052, 6.338, 24.212], [-0.932, 5.056, 22.223], [-3.082, 3.888, 25.935], [-3.045, 6.328, 18.295], [-5.119, 7.587, 20.247], [-5.188, 10.03, 24.232], [-2.996, 8.814, 22.22], [-5.166, 7.593, 25.936], [-5.171, 10.018, 18.282], [-0.018, 0.012, 16.13], [-0.915, 2.635, 16.13], [-2.738, 0.553, 16.143], [-4.594, -1.593, 16.142], [-1.808, 5.256, 16.142], [-3.634, 3.172, 16.128], [-5.487, 1.031, 16.128], [-5.177, 2.637, 13.824], [-6.09, -2.11, 13.824], [-1.523, -0.527, 13.824], [-3.35, 4.747, 13.824], [-0.609, 4.22, 13.824], [-2.436, 2.11, 13.824], [-4.263, 0.0, 13.824], [-3.959, 1.582, 11.552], [-4.872, 4.22, 11.552], [-0.304, 5.802, 11.552], [-2.132, 3.692, 11.552], [-5.786, -0.527, 11.552], [-1.218, 1.055, 11.552], [-3.045, -1.055, 11.552], [-2.741, 0.527, 9.294], [-3.654, 3.165, 9.294], [-5.481, 1.055, 9.294], [-0.914, 2.637, 9.294], [-4.568, -1.582, 9.294], [0.0, 0.0, 9.294], [-1.827, 5.274, 9.294], [-1.523, -0.527, 7.0], [-2.436, 2.11, 7.0], [-4.263, 0.0, 7.0], [-6.09, -2.11, 7.0], [-3.35, 4.747, 7.0], [-5.177, 2.637, 7.0], [-0.609, 4.22, 7.0]]}, "structure_after_dft": {"cell_A": [[0.0, 7.384, 0.0], [-6.395, -3.692, 0.0], [0.0, 0.0, 32.937]], "symbols": ["Sb", "Sb", "Te", "Te", "Te", "Sb", "Sb", "Te", "Te", "Te", "Sb", "Sb", "Te", "Te", "Te", "Pt", "Pt", "Pt", "Pt", "Pt", "Pt", "Pt", "Pt", "Pt", "Pt", "Pt", "Pt", "Pt", "Pt", "Pt", "Pt", "Pt", "Pt", "Pt", "Pt", "Pt", "Pt", "Pt", "Pt", "Pt", "Pt", "Pt", "Pt", "Pt", "Pt", "Pt", "Pt", "Pt", "Pt", "Pt"], "positions_A": [[-7.323, 3.788, 20.174], [-7.311, 6.336, 24.235], [-5.201, 5.123, 22.193], [-7.306, 3.869, 25.888], [-7.31, 6.334, 18.655], [-3.114, 3.924, 20.177], [-3.047, 6.335, 24.15], [-0.92, 5.078, 22.195], [-3.055, 3.875, 25.889], [-3.046, 6.331, 18.246], [-5.098, 7.593, 20.176], [-5.179, 10.027, 24.148], [-3.021, 8.808, 22.194], [-5.176, 7.575, 25.888], [-5.178, 10.024, 18.266], [-0.006, 0.013, 16.111], [-0.914, 2.638, 16.117], [-2.736, 0.547, 16.108], [-4.588, -1.587, 16.108], [-1.814, 5.26, 16.108], [-3.64, 3.163, 16.111], [-5.49, 1.044, 16.111], [-5.177, 2.637, 13.804], [-6.09, -2.11, 13.804], [-1.523, -0.527, 13.804], [-3.35, 4.747, 13.804], [-0.609, 4.22, 13.804], [-2.436, 2.11, 13.804], [-4.263, 0.0, 13.804], [-3.959, 1.582, 11.562], [-4.872, 4.22, 11.562], [-0.304, 5.802, 11.562], [-2.132, 3.692, 11.562], [-5.786, -0.527, 11.562], [-1.218, 1.055, 11.562], [-3.045, -1.055, 11.562], [-2.741, 0.527, 9.332], [-3.654, 3.165, 9.332], [-5.481, 1.055, 9.332], [-0.914, 2.637, 9.332], [-4.568, -1.582, 9.332], [0.0, 0.0, 9.332], [-1.827, 5.274, 9.332], [-1.523, -0.527, 7.061], [-2.436, 2.11, 7.061], [-4.263, 0.0, 7.061], [-6.09, -2.11, 7.061], [-3.35, 4.747, 7.061], [-5.177, 2.637, 7.061], [-0.609, 4.22, 7.061]]}}], "notes_on_the_results": {"notes": ["the sheet is chemically bound, by over 1 J/m², so mixed states may lie in its gap, and the barriers only say where the free sheet's edges would lie"]}, "run_times": ["starting structure from the learned potential PET-MAD, 2 runs (43 to 50 atoms): 39 to 48 s each on 16 vCPUs (AMD EPYC).", "r²SCAN+rVV10 relaxation in our DFT code, 2 runs (43 to 50 atoms): 285 to 541 s each on 16 vCPUs (Intel Xeon).", "r²SCAN+rVV10 single point in our DFT code, 2 runs (43 to 50 atoms): 105 to 156 s each on 16 vCPUs (AMD EPYC).", "r²SCAN+rVV10 single points on the whole and its two parts in our DFT code, 2 runs (43 to 50 atoms): 106 to 284 s each on 16 vCPUs (AMD EPYC, Intel Xeon)."]}